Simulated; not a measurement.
{"formula": "LaCu5P3", "space_group": "Cmcm", "property": "relaxed structure and formation energy", "method": {"name": "r²SCAN", "program": "dft", "known_error": "On compounds other than oxides and halides in our tests, it missed measured formation enthalpies by 0.06 eV per atom and volumes by 1.6% on average. Its competing phases and elements may have used any of our builds. Put on one zero, their energies agreed within 0.13 meV per atom in nine of ten, but about one magnetic run in fifty ended in another state."}, "notes": ["A learned potential took the relaxation's first steps, and DFT finished it. No distortion of lower symmetry was looked for, except any that an order of spins or orbitals brings, so the crystal may be unstable against one.", "The hull is built from a list of measured and predicted phases of these elements, in the same method. Most of those were relaxed by a learned potential and then loosely by DFT, which in a few left the potential's cell as it was.", "In our tests the cohesive energies of 22 transition metals missed by 0.4 eV per atom on average, and a compound carries its elements' errors in proportion.", "The states at the Fermi level are averaged over about 0.1 eV.", "A label such as Cu1 counts that element's sites, in the structure's order.", "The formation energy is relative to double hcp La, fcc Cu and black P (measured enthalpies usually start from red P or else from white P, which lies higher).", "Our list of phases has no other structure of this formula, so none was compared."], "values": {"formation_energy_eV_per_atom": -0.516, "energy_above_hull_meV_per_atom": 2, "cohesive_energy_eV_per_atom": 4.24, "band_gap_eV": 0.0, "states_at_fermi_level_per_eV_per_atom": 0.25, "unenhanced_sommerfeld_coefficient_mJ_per_K2_per_mol_of_atoms": 0.6, "density_g_per_cm3": 6.79, "volume_Å3_per_atom": 14.92, "magnetic_order": "none", "dimensions_of_bonding": 3, "is_polar": false, "nearest_neighbours_Å": {"Cu–P": 2.28, "Cu–Cu": 2.43, "La–P": 3.02}, "neighbours": {"La": "7 P (4 at 3.02, 2 at 3.28 and 1 at 3.43 Å), 14 Cu at 3.38 to 3.60 Å and 2 La at 3.83 Å", "Cu1": "6 Cu (2 at 2.43 and 4 at 2.62 Å) and 4 P at 2.50 Å [2 more P at 3.20 Å]", "Cu2": "4 P (1 at 2.28, 1 at 2.36 and 2 at 2.47 Å), 5 Cu (1 at 2.43, 2 at 2.70 and 2 at 2.78 Å) and 2 La at 3.38 Å [CuP₄ tetrahedron, angles 102 to 115°]", "Cu3": "4 P (3 at 2.39 and 1 at 2.41 Å), 5 Cu (1 at 2.45, 2 at 2.62 and 2 at 2.70 Å) and 3 La (2 at 3.53 and 1 at 3.60 Å) [1 more Cu at 3.58 Å]", "P1": "6 Cu (2 at 2.36 and 4 at 2.39 Å) and 3 La (2 at 3.28 and 1 at 3.43 Å)", "P2": "7 Cu at 2.28 to 2.50 Å and 2 La at 3.02 Å"}, "lowest_mixture_of_other_formulas": [{"formula": "La5Cu19P12", "space_group": "Cm", "share_of_atoms": 0.8, "formation_energy_eV_per_atom": -0.617, "structure_is_by_analogy": true}, {"formula": "Cu2P", "space_group": "Fm-3m", "share_of_atoms": 0.2, "formation_energy_eV_per_atom": -0.123, "structure_is_from": "Alexandria"}], "energy_above_that_mixture_meV_per_atom": 2}, "structure": {"cell": {"a": 3.835, "b": 12.182, "c": 11.501}, "sites": [["La", "4c", 0, 0.1659, 0.25], ["Cu", "4a", 0, 0, 0], ["Cu", "8f", 0, 0.1909, 0.5608], ["Cu", "8f", 0, 0.4438, 0.1437], ["P", "4c", 0, 0.8841, 0.25], ["P", "8f", 0, 0.3783, 0.5524]], "relaxed_in": "r²SCAN", "before_relaxation": {"source": "a calculated one from the Alexandria database", "space_group": "Cmcm", "cell": {"a": 3.847, "b": 12.269, "c": 11.573}, "sites": [["La", "4c", 0, 0.1637, 0.25], ["Cu", "4a", 0, 0, 0], ["Cu", "8f", 0, 0.1925, 0.5606], ["Cu", "8f", 0, 0.4419, 0.1436], ["P", "4c", 0, 0.8816, 0.25], ["P", "8f", 0, 0.3796, 0.5534]]}}, "notes_on_the_results": {"notes": ["Through its 7 P, La shares faces with 2 La, edges with 14 Cu, and corners with 4 La and 18 Cu. Through its 4 P, Cu1 shares edges with 2 La and 8 Cu, and corners with 4 La and 8 Cu (Cu–P–Cu 127 to 132°). Through its 4 P, Cu2 shares edges with 3 La and 5 Cu, and corners with 3 La and 13 Cu (Cu–P–Cu 102 to 152°). Through its 4 P, Cu3 shares edges with 3 La and 6 Cu, and corners with 4 La and 10 Cu (Cu–P–Cu 107 to 152°).", "The relaxed crystal is itself among the listed phases, one from Alexandria.", "No lower state came from starting with parallel spins.", "Its electrons could fill whole bands, but these overlap the next by at least 1.16 eV."]}, "run_times": {"relaxation_and_ground_state": ["The learned potential PET-MAD, first guess at the structure, which DFT may not use (18 atoms): 7 s on 4 vCPUs (AMD EPYC).", "r²SCAN single point, 5 runs (18 atoms): from 20 s (108 k-points, spin-polarised, light settings) to 60 s (108 k-points, light settings) on 4 vCPUs, summing to 2.9 min.", "r²SCAN relaxation (18 atoms, 180 k-points, 5 steps): 11 s on 16 vCPUs (AMD EPYC).", "r²SCAN single point with band energies (18 atoms, 180 k-points, bands at 147 k-points): 35 s on 16 vCPUs (AMD EPYC).", "Together these used 24 vCPU-minutes."]}}